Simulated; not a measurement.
{"formula": "Na2TlIn3I6", "space_group": "C2/m", "property": "orbital make-up of the electronic states", "method": {"name": "r²SCAN+rVV10, with Löwdin's projections of the states", "program": "our DFT code", "known_error": "In our tests on 61 crystals, our DFT code and VASP agreed within 0.05 eV on a centre and 1 point on a share nine times in ten, but another choice of orbitals often changes a share by 10 to 60% of itself, and typically moves a centre by 0.1 eV, or by 0.3 for an early metal's d and 0.7 for a metal's p."}, "notes": ["Our DFT code projects the states on free atoms' orbitals, made orthogonal by Löwdin's method, and our own script averages over energy, so counts and shares are approximate.", "A shell's centre is the mean energy of the middle 80% of its filled states, over all its element's atoms, and its marks are the means around their 10% and 90% points. Its count includes its share of the bonds, so a formally empty shell has one too.", "Energies are from the valence-band top, and states are counted down to −17 eV. A shell may have gaps between its marks, so its centre is a mean and needn't be a level. Weight in a distant band can pull a mark far out, and the centre too.", "The shares of the highest filled and the lowest empty state are means over any states that are degenerate with them. Those within 0.3 eV can differ, since a flatter band nearby can outweigh that state.", "The rest of the states lies in shells that aren't named, such as most elements' outer s, or in no orbital, as between the atoms. Most metals' empty p shells aren't projected on, so their neighbours' counts and shares take in part of that weight.", "These states are calculated without spin–orbit coupling, which would split I 5p, In 5p and Tl 6p.", "The remaining notes are on the crystal's structure and ground state.", "Without spin–orbit coupling, the gap in r²SCAN+rVV10 of a halide of Tl or Pb is typically about 10% too narrow.", "With spin–orbit coupling a gap in r²SCAN+rVV10 is usually too narrow, so it needn't be nearer the real one than the gap without."], "values": {"filled_shells": {"Tl 6s": {"electrons_per_atom": 2.0, "centre_eV": -4.72, "lower_mark_eV": -5.7, "upper_mark_eV": -1.2}, "Tl 6p": {"electrons_per_atom": 1.0, "centre_eV": null, "lower_mark_eV": null, "upper_mark_eV": -1.1}, "In 5s": {"electrons_per_atom": 2.0, "centre_eV": -3.08, "lower_mark_eV": -4.7, "upper_mark_eV": -0.5}, "In 5p": {"electrons_per_atom": 1.0, "centre_eV": null, "lower_mark_eV": null, "upper_mark_eV": -2.0}, "I 5p": {"electrons_per_atom": 5.4, "centre_eV": -2.4, "lower_mark_eV": -3.9, "upper_mark_eV": -1.2}}, "shares_within_0.3_eV_of_the_valence_band_top_percent": {"I 5p": 55, "In 5s": 34, "Tl 6s": 6, "Tl 6p": 2, "In 5p": 1, "the rest": 2}, "shares_within_0.3_eV_of_the_conduction_band_bottom_percent": {"In 5p": 50, "Tl 6p": 27, "I 5p": 7, "the rest": 16}, "shares_of_the_highest_filled_state_percent": {"I 5p": 55, "In 5s": 34, "Tl 6s": 9, "In 5p": 1, "the rest": 1}, "shares_of_the_lowest_empty_state_percent": {"In 5p": 50, "Tl 6p": 29, "I 5p": 5, "the rest": 16}}, "structure": {"cell": {"a": 20.803, "b": 4.733, "c": 9.664, "beta": 103.4}, "sites": [["Na", "4i", 0.3289, 0, 0.6615], ["Tl", "2a", 0, 0, 0], ["In", "2c", 0, 0, 0.5], ["In", "4i", 0.3364, 0, 0.1697], ["I", "4i", 0.1728, 0, 0.1052], ["I", "4i", 0.172, 0, 0.5732], ["I", "4i", 0.4856, 0, 0.7405]], "relaxed_in": "r²SCAN+rVV10", "starting_structure": "a calculated one from the Alexandria database"}, "ground_state": {"method": "r²SCAN+rVV10", "program": "our DFT code", "energy_above_hull_meV_per_atom": 47, "magnetic_order": "none"}, "notes_on_the_results": {"notes": ["Part of Tl 6p lies far down, among the s bands, which pull its lower mark down to −12.6 eV, and can pull its centre too, which comes out at −4.11 eV, so neither is given as a value.", "Part of In 5p lies far down, among the s bands, which pull its lower mark down to −12.6 eV, and can pull its centre too, which comes out at −4.02 eV, so neither is given as a value."]}, "run_times": {"this_property": ["Our DFT code, r²SCAN+rVV10 single point with density of states (12 atoms, 108 k-points, 864-point k-mesh for the density of states): 2.2 min on 16 vCPUs (Intel Xeon)."]}}